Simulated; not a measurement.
{"formula": "NbN", "space_group": "Fm-3m", "property": "relaxed structure and ground state", "method": {"name": "HSEsol", "program": "dft", "in_general": "The crystal is relaxed with density functional theory in a plane-wave PAW code, using HSEsol, a hybrid of PBEsol with a quarter of exact exchange at short range, with spin. DFT starts from a learned potential's guess (PET-MAD or PET-OMat) where that lies near the starting structure, and from the starting structure too where the guess goes far. A few collinear magnetic orders are tried wherever a moment survives, and the relaxation keeps the starting symmetry unless such an order lowers it. All this is at 0 K, for perfectly ordered crystals, without zero-point energy, spin–orbit coupling, a Hubbard U or long-range dispersion forces. Here r²SCAN relaxes each crystal first and searches its magnetic orders. HSEsol then relaxes it again on a coarser k-mesh, and its energy is corrected to the usual mesh by the change that r²SCAN shows between the two. In HSE06, where we tested it, that leaves an error of about 2 meV per atom in an insulator, and up to 20 in a metal. Where both functionals give a crystal no moments and a gap of over 0.15 eV, and r²SCAN shows that the coarser mesh displaces its structure, that is corrected in the same way.", "caveats": ["HSEsol keeps HSE06's screening length, which HSE06's authors chose partly by its agreement with 13 solids' measured band gaps."]}, "notes": ["HSEsol began from r²SCAN's result, and ran on a coarser k-mesh. Its energy is corrected to the usual mesh by the change that r²SCAN shows between the two, which in a metal leaves it uncertain by 5 to 20 meV per atom."], "values": {"volume_Å3_per_atom": 10.33, "density_g_per_cm3": 8.59, "formation_energy_eV_per_atom": -1.181, "band_gap_eV": 0.0, "magnetic_order": "none"}, "structure": {"cell": {"a": 4.356}, "sites": [["Nb", "4a", 0, 0, 0], ["N", "4b", 0.5, 0.5, 0.5]], "relaxed_in": "HSEsol", "starting_structure": "a measured one from the Crystallography Open Database", "before_relaxation": {"space_group": "Fm-3m", "cell": {"a": 4.382}, "sites": [["Nb", "4a", 0, 0, 0], ["N", "4b", 0.5, 0.5, 0.5]]}}, "measured": ["Measured at an unlisted temperature: a = 4.382 Å (Yen et al., Journal of Applied Physics 38, 2268, 1967; COD 1539407). The relaxed volume is 1.8% smaller."], "notes_on_the_results": {"notes": ["Relaxed NbN: space group Fm-3m, 2 atoms in the primitive cell, 10.33 Å³ per atom, 8.59 g/cm³", "Neighbours: Nb has 6 N at 2.18 Å and 12 Nb at 3.08 Å [NbN₆ octahedron]. N has 6 Nb at 2.18 Å.", "Formation energy: −1.181 eV per atom, from bcc Nb (space group Im-3m) and N₂ molecules.", "Magnetism: no moments. No lower state with moments came from a search in r²SCAN, or from a start with high spins in HSEsol. HSEsol wasn't started with opposed spins, with which it often opens a gap in a salt whose d levels are partly filled. So such a state may lie lower.", "r²SCAN had relaxed the crystal to 10.73 Å³ per atom.", "Band gap (HSEsol): none, so it is a metal."]}, "run_times": {"this_calculation": ["r²SCAN single point, 6 runs (2 atoms): from 2 s (14×14×14 k-mesh, light settings) to 5 s (432 k-points, spin-polarised) on 4 vCPUs, summing to 20 s.", "r²SCAN relaxation, 3 runs (2 atoms, 4 steps): from 8 s (21×21×21 k-mesh) to 12 s (16×16×16 k-mesh, spin-polarised) on 4 vCPUs (AMD EPYC), summing to 30 s.", "r²SCAN+U single point, 22 runs: from 2 s (2 atoms, 432 k-points, spin-polarised) to 4.8 min (4 atoms, 1,372 k-points, spin-polarised, light settings) on 4 vCPUs (Intel Xeon), summing to 13 min.", "r²SCAN+U search for the lowest filling of the orbitals, 2 runs (spin-polarised, light settings): 4 s (2 atoms, 5×5×5 k-mesh) and 12 s (4 atoms, 64 k-points) on 4 vCPUs (Intel Xeon).", "HSEsol single point, 4 runs (2 atoms, 2,000 k-points): from 14 s to 31 s (spin-polarised) on 16 vCPUs (AMD EPYC), summing to 88 s.", "PBEsol+U single point (2 atoms, 5×5×5 k-mesh, spin-polarised): 1 s on 4 vCPUs (AMD EPYC).", "HSEsol relaxation (2 atoms, 2,000 k-points, 5 steps): 51 s on 16 vCPUs (AMD EPYC).", "Together these used 95 vCPU-minutes."]}}